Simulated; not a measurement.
{"formula": "C15H11Cl2NO2", "space_group": "P-1", "property": "orbital make-up of the electronic states", "method": {"name": "r²SCAN+rVV10, with Löwdin's projections of the states", "program": "our DFT code", "known_error": "In our tests on 61 crystals, our DFT code and VASP agreed within 0.05 eV on a centre and 1 point on a share nine times in ten, but another choice of orbitals often changes a share by 10 to 60% of itself, and typically moves a centre by 0.1 eV, or by 0.3 for an early metal's d and 0.7 for a metal's p."}, "notes": ["Our DFT code projects the states on free atoms' orbitals, made orthogonal by Löwdin's method, and our own script averages over energy, so counts and shares are approximate.", "A shell's centre is the mean energy of the middle 80% of its filled states, over all its element's atoms, and its marks are the means around their 10% and 90% points. Its count includes its share of the bonds, so a formally empty shell has one too.", "Energies are from the valence-band top, and states are counted down to −12 eV. A shell may have gaps between its marks, so its centre is a mean and needn't be a level. Weight in a distant band can pull a mark far out, and the centre too.", "The shares of the highest filled and the lowest empty state are means over any states that are degenerate with them. Those within 0.3 eV can differ, since a flatter band nearby can outweigh that state.", "The rest of the states lies in shells that aren't named, such as most elements' outer s, or in no orbital, as between the atoms.", "The remaining notes are on the crystal's structure and ground state.", "In a crystal of molecules, the gap in r²SCAN+rVV10 was typically 35 to 45% narrower than by G₀W₀ in our tests."], "caution": "Some of these results are doubtful; see the notes after them.", "values": {"filled_shells": {"C 2p": {"electrons_per_atom": 2.7, "centre_eV": -5.1, "lower_mark_eV": -9.7, "upper_mark_eV": -1.2}, "H 1s": {"electrons_per_atom": 0.7, "centre_eV": -6.03, "lower_mark_eV": -10.0, "upper_mark_eV": -3.2}, "O 2p": {"electrons_per_atom": 4.6, "centre_eV": -3.46, "lower_mark_eV": -7.0, "upper_mark_eV": -0.8}, "N 2p": {"electrons_per_atom": 3.7, "centre_eV": -6.1, "lower_mark_eV": -10.6, "upper_mark_eV": -1.0}, "Cl 3p": {"electrons_per_atom": 5.1, "centre_eV": -3.14, "lower_mark_eV": -6.3, "upper_mark_eV": -1.5}}, "shares_within_0.3_eV_of_the_valence_band_top_percent": {"C 2p": 58, "N 2p": 16, "Cl 3p": 14, "O 2p": 10, "the rest": 1}, "shares_within_0.3_eV_of_the_conduction_band_bottom_percent": {"C 2p": 75, "O 2p": 19, "H 1s": 1, "the rest": 4}, "shares_of_the_highest_filled_state_percent": {"C 2p": 58, "N 2p": 16, "Cl 3p": 16, "O 2p": 9, "the rest": 1}, "shares_of_the_lowest_empty_state_percent": {"C 2p": 77, "O 2p": 18, "H 1s": 1, "the rest": 4}}, "structure": {"cell": {"a": 5.932, "b": 9.845, "c": 11.604, "alpha": 83.22, "beta": 77.62, "gamma": 81.85}, "sites": [["C", "2i", 0.0122, 0.1034, 0.2647], ["C", "2i", 0.0281, 0.5661, 0.3473], ["C", "2i", 0.0701, 0.2203, 0.1855], ["C", "2i", 0.0808, 0.1996, 0.7265], ["C", "2i", 0.0977, 0.6659, 0.8215], ["C", "2i", 0.1043, 0.8417, 0.3122], ["C", "2i", 0.1148, 0.338, 0.7109], ["C", "2i", 0.1825, 0.9798, 0.2748], ["C", "2i", 0.2066, 0.6082, 0.3904], ["C", "2i", 0.2086, 0.8932, 0.6623], ["C", "2i", 0.2475, 0.7448, 0.3709], ["C", "2i", 0.3165, 0.6651, 0.7491], ["C", "2i", 0.3692, 0.7775, 0.6685], ["C", "2i", 0.372, 0.3036, 0.0207], ["C", "2i", 0.3785, 0.7296, 0.0429], ["H", "2i", -0.0013, 0.5417, 0.6408], ["H", "2i", 0.0575, 0.578, 0.8836], ["H", "2i", 0.1918, 0.1255, 0.7726], ["H", "2i", 0.2515, 0.371, 0.746], ["H", "2i", 0.2535, 0.9809, 0.6002], ["H", "2i", 0.3153, 0.5333, 0.4373], ["H", "2i", 0.279, 0.6494, 0.0299], ["H", "2i", 0.3922, 0.7782, 0.3988], ["H", "2i", 0.3781, 0.7281, 0.137], ["H", "2i", 0.405, 0.1342, 0.1377], ["H", "2i", 0.4454, 0.5762, 0.7559], ["O", "2i", 0.2622, 0.4078, 0.9824], ["O", "2i", 0.3935, 0.987, 0.2494], ["N", "2i", 0.2922, 0.2162, 0.1151], ["Cl", "2i", 0.2321, 0.8924, 0.9981], ["Cl", "2i", 0.3599, 0.2273, 0.4259]], "relaxed_in": "r²SCAN+rVV10", "starting_structure": "a measured one from the Crystallography Open Database"}, "ground_state": {"method": "r²SCAN+rVV10", "program": "our DFT code", "energy_above_hull_meV_per_atom": 260, "magnetic_order": "none"}, "notes_on_the_results": {"notes": ["What a shell has below the lowest energy that is counted, as in the 2s bands of N, O and F, is left out, so its count can be short. That limit may run through a band here, so the marks and centres of H 1s and N 2p may depend on it.", "The remaining notes are on the crystal's structure and ground state.", "Its volume ends 7% smaller than in the measured structure from which it began. The calculation leaves out thermal and zero-point expansion."]}, "run_times": {"this_property": ["Our DFT code, r²SCAN+rVV10 single point with density of states (62 atoms, 45 k-points, 300-point k-mesh for the density of states): 3.7 min on 16 vCPUs (Intel Xeon)."]}}